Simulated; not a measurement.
{"formula": "BaAsSe3", "space_group": "P2_1/c", "property": "point defect", "of": {"defect": "P on Se's site", "site": ["Se", "4e", 0.3602, 0.5047, 0.2722]}, "method": {"name": "HSE06 supercell at one k-point, with the atoms held where r²SCAN+rVV10 left them after a search in PBEsol, and corrected for its size", "program": "VASP 6.6.1, with our DFT code for the band gap and the permittivities, and pydefect 0.10.1 for the correction", "known_error": "Only two deep acceptors' levels were checked, which were 0.06 and 0.13 eV deeper than measured; it binds localised holes less deeply than our study in r²SCAN, by up to 2 eV in the widest gaps."}, "notes": ["Only the nearest neighbours are listed, so longer bonds may be left out.", "The remaining notes are on the crystal's structure and ground state.", "The gap in r²SCAN+rVV10 is typically 20 to 30% too narrow, by our tests."], "caution": "Some of these results are doubtful; see the notes after them.", "structure": {"cell": {"a": 7.187, "b": 8.158, "c": 12.392, "beta": 124.15}, "sites": [["Ba", "4e", 0.207, 0.1025, 0.2495], ["As", "4e", 0.1257, 0.614, 0.067], ["Se", "4e", 0.1269, 0.1938, 0.9536], ["Se", "4e", 0.2936, 0.7083, 0.965], ["Se", "4e", 0.3602, 0.5047, 0.2722]], "relaxed_in": "r²SCAN+rVV10", "starting_structure": "a calculated one from the Alexandria database"}, "values": {"host_band_gap_eV": 2.42, "stable_charges": [1, 0, -1], "transition_levels": [{"charges": "+1/0", "above_valence_band_eV": 0.44, "below_conduction_band_eV": 1.98}, {"charges": "0/-1", "above_valence_band_eV": 1.19, "below_conduction_band_eV": 1.23}]}, "ground_state": {"method": "r²SCAN+rVV10", "program": "our DFT code", "energy_above_hull_meV_per_atom": 11, "magnetic_order": "none"}, "notes_on_the_results": {"notes": ["Charges from +1 to −1 were calculated, in a supercell of 60 atoms whose images lie 10.9 Å apart. There, at one mean-value k-point, away from Γ, VASP relaxed twelve defect structures with PBEsol, and then, with r²SCAN+rVV10, the best at each charge that the defect held. A relaxation stops, often at its first step in the second functional, once it is predicted to gain under 4 meV more in the first or 8 meV in the second, and that gain is counted. One that runs out of steps may have up to 50 meV left. The size correction (after Kumagai and Oba) uses a static permittivity of 9.6 to 11.0 by axis. Of three sites it is on the one that is lowest at a charge of −1, by 0.54 and 0.64 eV in PBEsol. Its other charges were started only there, and on another site its levels may differ.", "VASP then ran HSE06 on four of the defect's structures and on the perfect cell, with the atoms held. Those are the states that were stable in r²SCAN or might become so, and the hybrid hasn't tested any other charge. The valence-band top is the perfect cell's highest level, moved by r²SCAN's step from its k-point to the true top, and the gap of 2.4 eV is HSE06's by our DFT code.", "As the Fermi level rises through the gap, the defect's charge goes from +1 to 0, then −1. (+1/0) lies 0.44 eV above the valence-band top and 1.98 eV below the conduction-band bottom. (0/−1) lies 1.19 eV above the valence-band top and 1.23 eV below the conduction-band bottom.", "Counting from the valence-band top, the study from r²SCAN+rVV10's energies, in the same gap, has (+1/0) unsettled at 0.36 eV; (0/−1) at 1.24 eV. That study's energy at a charge of 0 isn't plain r²SCAN's, whose self-interaction tends to spread a carrier. The trapped hole's energy is taken from its orbital, as calculated in the same structure without that carrier.", "At a charge of −1, it has 1 As at 2.26 Å and 1 Se at 2.31 Å, where Se had 1 As at 2.30 Å, and one Se atom has moved 1.1 Å towards the defect's site. At a charge of 0, with one unpaired electron and 79% of the atoms' spin on one P and one Se, it has 1 Se at 2.17 Å and 1 As at 2.33 Å, where Se had 1 As at 2.30 Å, and one Se atom has moved 1.3 Å towards the defect's site. At a charge of +1, it has 1 Se at 2.16 Å and 1 As at 2.33 Å, where Se had 1 As at 2.30 Å, and one Se atom has moved 1.6 Å towards the defect's site.", "With self-interaction taken out, the study in r²SCAN traps a hole 1.24 eV from the valence-band top, at a charge of 0. Methods can differ by half an eV or more on such a carrier, even on one structure.", "HSE06 often makes so wide a gap too narrow, by a few tenths of an eV or, in the widest, by over 2 eV, so levels may lie further from one edge or both than is given, and one just inside the true gap may be missed."]}, "run_times": {"this_property": ["Our DFT code, r²SCAN single point (20 atoms, 24 k-points): 21 s on 4 vCPUs (AMD EPYC).", "Our DFT code, r²SCAN single point (20 atoms, 72 k-points): 15 s on 16 vCPUs (AMD EPYC).", "Our DFT code, r²SCAN single point with band energies, 4 runs (20 atoms): from 12 s (36 k-points, bands at 4 k-points) to 21 s (24 k-points, bands at 36 k-points) on 16 vCPUs (AMD EPYC), summing to 71 s.", "Our DFT code, HSE06 single point with band energies (20 atoms, 24 k-points, bands at 5 k-points): 5.6 min on 32 vCPUs (AMD EPYC).", "Our DFT code, r²SCAN DFPT Γ-point phonons, permittivity and Born charges with their ground state (20 atoms, 24 k-points, further k-points of its own for the field's response): 2.4 min on 16 vCPUs (AMD EPYC).", "pydefect, finite-size charge corrections, 29 runs: 2 to 4 s each on 4 vCPUs (AMD EPYC), summing to 73 s.", "Its runs, timed or not, include those on the perfect crystal, and the semilocal search for the defect's structures."]}}